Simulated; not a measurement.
{"formula": "SmMgIn", "space_group": "P-62m", "property": "shifts of the vibrations at Γ with pressure", "method": {"name": "harmonic modes at Γ, from force constants by perturbation theory in r²SCAN, in cells with 2% less and more volume, with the shape and atoms relaxed", "program": "Our DFT code, with our own scripts for the modes and their slopes", "known_error": "In our only test on a metal, Sb, the slope was nearly twice the measured one, while in 14 insulators without moments, half of 62 measured slopes, all under 10 cm⁻¹ per GPa, were met within 0.4."}, "notes": ["A Grüneisen parameter is −d ln ν/d ln V, and a slope is that times the frequency over the bulk modulus, both at zero pressure and 0 K.", "In our tests, two codes' Grüneisen parameters differed by up to 0.15 for lines above 170 cm⁻¹, and mostly by up to 0.4 for those from 90 to 150, and none under 90 was compared. For a line near 90 cm⁻¹ that pressure softens fast, they were −5.9 and −4.4.", "In our tests on 20 non-magnetic metals in r²SCAN, 1.5 times the k-points along each axis changed the highest line's Grüneisen parameter by 3% or less in 18, and by 10 and 14% in the other two.", "The k-points can move a metal's low modes far: in our tests a denser mesh raised one by half in one metal, and made a large imaginary one real in another.", "Our tests of these vibrations against measurement had no crystal with a partly filled 4f shell in the core.", "The remaining notes are on the crystal's structure and ground state.", "Sm is calculated as trivalent, with its 4f electrons held in the core, so their moment and levels are left out. Its PAW file is pslibrary's, regenerated with an added f projector that was set by agreement with VASP."], "caution": "Some of these results are doubtful; see the notes after them.", "values": {"highest_mode_slope_cm-1_per_GPa": 7.5, "highest_mode_gruneisen_parameter": 1.6, "least_gruneisen_parameter_of_modes_from_50_cm-1": 0.9, "modes": [{"frequency_cm-1": 75, "symmetry": "A1′", "allowed_in": "Raman", "gruneisen_parameter": 1.5, "slope_cm-1_per_GPa": 2.0, "kinetic_energy_and_motion": "Sm 99%"}, {"frequency_cm-1": 82, "symmetry": "E′", "allowed_in": "Raman and infrared", "gruneisen_parameter": 0.9, "slope_cm-1_per_GPa": 1.4, "kinetic_energy_and_motion": "Sm 57%, In 43%"}, {"frequency_cm-1": 91, "symmetry": "E″", "allowed_in": "Raman", "gruneisen_parameter": 1.7, "slope_cm-1_per_GPa": 2.8, "kinetic_energy_and_motion": "Sm 100%"}, {"frequency_cm-1": 92, "symmetry": "A2″", "allowed_in": "infrared", "gruneisen_parameter": 1.1, "slope_cm-1_per_GPa": 1.8, "kinetic_energy_and_motion": "In 84%"}, {"frequency_cm-1": 104, "symmetry": "E′", "allowed_in": "Raman and infrared", "gruneisen_parameter": 1.2, "slope_cm-1_per_GPa": 2.1, "kinetic_energy_and_motion": "In 88%"}, {"frequency_cm-1": 109, "symmetry": "E′", "allowed_in": "Raman and infrared", "gruneisen_parameter": 1.8, "slope_cm-1_per_GPa": 3.4, "kinetic_energy_and_motion": "In 50%, Sm 47%"}, {"frequency_cm-1": 109, "symmetry": "A1″", "allowed_in": "neither Raman nor infrared", "gruneisen_parameter": 1.7, "slope_cm-1_per_GPa": 3.4, "kinetic_energy_and_motion": "In 100%"}, {"frequency_cm-1": 110, "symmetry": "A2′", "allowed_in": "neither Raman nor infrared", "gruneisen_parameter": 1.6, "slope_cm-1_per_GPa": 3.2, "kinetic_energy_and_motion": "Sm 93%"}, {"frequency_cm-1": 121, "symmetry": "E′", "allowed_in": "Raman and infrared", "gruneisen_parameter": 1.7, "slope_cm-1_per_GPa": 3.6, "kinetic_energy_and_motion": "In 59%, Sm 37%"}, {"frequency_cm-1": 127, "symmetry": "A2″", "allowed_in": "infrared", "gruneisen_parameter": 1.9, "slope_cm-1_per_GPa": 4.4, "kinetic_energy_and_motion": "In 59%, Sm 41%"}, {"frequency_cm-1": 179, "symmetry": "A2′", "allowed_in": "neither Raman nor infrared", "gruneisen_parameter": 1.27, "slope_cm-1_per_GPa": 4.1, "kinetic_energy_and_motion": "Mg 93%"}, {"frequency_cm-1": 195, "symmetry": "E″", "allowed_in": "Raman", "gruneisen_parameter": 1.48, "slope_cm-1_per_GPa": 5.1, "kinetic_energy_and_motion": "Mg 100%"}, {"frequency_cm-1": 200, "symmetry": "E′", "allowed_in": "Raman and infrared", "gruneisen_parameter": 1.47, "slope_cm-1_per_GPa": 5.2, "kinetic_energy_and_motion": "Mg 84%"}, {"frequency_cm-1": 218, "symmetry": "A2″", "allowed_in": "infrared", "gruneisen_parameter": 1.64, "slope_cm-1_per_GPa": 6.4, "kinetic_energy_and_motion": "Mg 80%, In 18%"}, {"frequency_cm-1": 234, "symmetry": "E′", "allowed_in": "Raman and infrared", "gruneisen_parameter": 1.56, "slope_cm-1_per_GPa": 6.5, "kinetic_energy_and_motion": "Mg 93%"}, {"frequency_cm-1": 262, "symmetry": "A1′", "allowed_in": "Raman", "gruneisen_parameter": 1.6, "slope_cm-1_per_GPa": 7.5, "kinetic_energy_and_motion": "Mg 99%"}], "bulk_modulus_GPa": 56, "percent_change_of_axes_for_1_percent_of_volume": {"a": 0.35, "c": 0.29}}, "structure": {"cell": {"a": 7.62, "c": 4.721}, "sites": [["Sm", "3f", 0.4319, 0, 0], ["Mg", "3g", 0.7588, 0, 0.5], ["In", "1a", 0, 0, 0], ["In", "2d", "1/3", "2/3", 0.5]], "relaxed_in": "r²SCAN", "starting_structure": "a measured one from the Crystallography Open Database"}, "ground_state": {"method": "r²SCAN", "program": "our DFT code", "energy_above_hull_meV_per_atom": 0, "magnetic_order_without_4f_moments": "none"}, "notes_on_the_results": {"notes": ["If it's really a metal, free electrons largely hide the infrared lines.", "A separate calculation of its harmonic spectrum, by frozen waves, found no imaginary mode at its own wavevectors.", "The remaining notes are on the crystal's structure and ground state.", "Learned potentials relaxed some other structures of this formula and put them higher, and DFT didn't calculate them, so one may still be lower."]}, "run_times": {"this_property": ["Our DFT code, r²SCAN relaxation in a fixed cell, 5 runs (9 atoms, 539 k-points): from 9 s (2 steps) to 37 s (4 steps) on 16 vCPUs, summing to 1.9 min.", "Our DFT code, r²SCAN DFPT Γ-point phonons with their ground state, 3 runs (9 atoms, 539 k-points): 7.6 to 23 min each on 16 vCPUs, summing to 46 min.", "Together these used 13 vCPU-hours."]}}